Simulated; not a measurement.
{"formula": "MgCr2Ir3", "space_group": "P4/mmm", "property": "electric field gradients and quadrupole couplings", "method": {"name": "r²SCAN", "program": "dft", "known_error": "These runs use the DFT code's usual PAW data, as the ground state did."}, "notes": ["The gradients are for atoms at rest. Vzz is the tensor's principal value of largest size. A coupling is the size of eQVzz/h, for the isotope's tabulated quadrupole moment Q (Stone, IAEA, INDC(NDS)-0833, 2021). A site's number counts its element's sites in the structure's order.", "Spin–orbit coupling is left out, which can move the gradients at and beside Ir. In our tests it moved some heavy elements' by next to nothing, and Bi's in Bi₂Se₃ by over half.", "The gradients are those of the magnetic state, whose order, uneven filling of the orbitals or slight distortion can give a site a gradient or an asymmetry that the structure's symmetry forbids. Where it makes a site's atoms differ, the largest is given. An NQR line leaves out the hyperfine field of that order, which would split it.", "The remaining notes are on the crystal's structure and ground state.", "r²SCAN puts the magnetic metals Cr, Fe and Co too low in energy beside many of their compounds, so one that has been made can seem unstable, most of all where that element is among its competing phases.", "r²SCAN can give a metal moments that are too large, or that the real one lacks, and can choose the wrong order."], "caution": "Some of these results are doubtful; see the notes after them.", "structure": {"cell": {"a": 2.784, "c": 10.894}, "sites": [["Mg", "1a", 0, 0, 0], ["Cr", "2g", 0, 0, 0.334], ["Ir", "1d", 0.5, 0.5, 0.5], ["Ir", "2h", 0.5, 0.5, 0.1793]], "relaxed_in": "r²SCAN", "starting_structure": "a calculated one from the Alexandria database"}, "values": {"sites": {"Mg": {"Vzz_1e21_V_per_m2": -0.54, "asymmetry": 0.0, "isotope": "25Mg", "quadrupole_coupling_size_MHz": 2.62, "highest_NQR_line_MHz": 0.786}, "Cr": {"Vzz_1e21_V_per_m2": -1.55, "asymmetry": 0.0, "isotope": "53Cr", "quadrupole_coupling_size_MHz": 5.63, "highest_NQR_line_MHz": 2.82}, "Ir1": {"Vzz_1e21_V_per_m2": 15.7, "asymmetry": 0.0, "Vzz_axis": "along c", "isotope": "191Ir", "quadrupole_coupling_size_MHz": 310, "highest_NQR_line_MHz": 155}, "Ir2": {"Vzz_1e21_V_per_m2": 19.5, "asymmetry": 0.0, "Vzz_axis": "along c", "isotope": "191Ir", "quadrupole_coupling_size_MHz": 386, "highest_NQR_line_MHz": 193}}}, "ground_state": {"method": "r²SCAN", "program": "dft", "energy_above_hull_meV_per_atom": 33, "magnetic_order": "antiferromagnetic"}, "notes_on_the_results": {"notes": ["By Löwdin's projections in the DFT code, Ir1's d orbitals hold 7.98 electrons, and dxy + dx²−y² − (dxz + dyz)/2 − dz² is −0.10, with z along the axis of Vzz; Ir2's d orbitals hold 8.19 electrons, and dxy + dx²−y² − (dxz + dyz)/2 − dz² is −0.14, with z along the axis of Vzz. These counts move charge from anions to cations, so they compare only between sites with like neighbours, and to about 0.03 electron. A positive imbalance makes Vzz more positive, but uneven p orbitals, which aren't counted, often outweigh it.", "The gradient at Ir1 and Ir2 is less sure than the known error says.", "At Mg and Cr, a coarser mesh of k-points may change the gradient by up to a quarter, or by 0.04 × 10²¹ V/m² where it is small."]}, "run_times": {"this_property": ["r²SCAN single point with electric field gradients (12 atoms, 1,024 k-points, spin-polarised): 5.7 min on 4 vCPUs (Intel Xeon).", "r²SCAN single point with electric field gradients on a coarser k-mesh as a check (12 atoms, 675 k-points, spin-polarised): 3.6 min on 4 vCPUs (Intel Xeon).", "r²SCAN single point (12 atoms, 576 k-points, spin-polarised): 41 s on 16 vCPUs (AMD EPYC).", "Together these used 48 vCPU-minutes."]}}